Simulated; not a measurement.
{"formula": "AgBiSe2", "space_group": "R-3m", "property": "electric field gradients and quadrupole couplings", "method": {"name": "r²SCAN+rVV10", "program": "dft", "known_error": "In our tests on 74 crystals, 83 quadrupole couplings of various elements lay typically 10% from the measured ones, and within 25% four times in five, though small ones can be far off."}, "notes": ["The gradients are for atoms at rest. Vzz is the tensor's principal value of largest size. A coupling is the size of eQVzz/h, for the isotope's tabulated quadrupole moment Q (Stone, IAEA, INDC(NDS)-0833, 2021, and for Bi arXiv:2503.19488). The gradients are calculated with harder PAW data than usual, which can change the gradients at elements other than Bi by about a tenth.", "Spin–orbit coupling is left out, which can move the gradients at and beside Bi. In our tests it moved some heavy elements' by next to nothing, and Bi's in Bi₂Se₃ by over half.", "The remaining notes are on the crystal's structure and ground state.", "A crystal with this formula and space group has been made, but this one began from another, predicted structure, and needn't have the same arrangement of atoms.", "r²SCAN+rVV10 puts Cu's and Ag's filled d levels too high, so such a compound's gap is typically 0.6 to 1.1 eV too narrow, and can close.", "With spin–orbit coupling a gap in r²SCAN+rVV10 is usually too narrow, so it needn't be nearer the real one than the gap without."], "caution": "The crystal's structure or ground state is in some doubt; see the notes after the results.", "values": {"sites": {"Ag": {"Vzz_1e21_V_per_m2": -19.8, "asymmetry": 0.0}, "Bi": {"Vzz_1e21_V_per_m2": 2.16, "asymmetry": 0.0, "Vzz_axis": "along c", "isotope": "209Bi", "quadrupole_coupling_size_MHz": 22.0, "highest_NQR_line_MHz": 3.67}, "Se": {"Vzz_1e21_V_per_m2": 6.54, "asymmetry": 0.0}}}, "structure": {"cell": {"a": 4.247, "c": 24.24}, "sites": [["Ag", "3a", 0, 0, 0], ["Bi", "3b", 0, 0, 0.5], ["Se", "6c", 0, 0, 0.1009]], "relaxed_in": "r²SCAN+rVV10", "starting_structure": "a calculated one from the Alexandria database"}, "ground_state": {"method": "r²SCAN+rVV10", "program": "dft", "energy_above_hull_meV_per_atom": 150, "magnetic_order": "none"}, "notes_on_the_results": {"notes": ["By Löwdin's projections, Bi's p orbital along the axis of Vzz holds 0.75 electrons, and the two across it 0.75 each on average. These counts move charge from anions to cations, so they compare only between sites with like neighbours, and to about 0.03 electron. In our tests an imbalance of under 0.2 electron followed the gradient poorly.", "The remaining notes are on the crystal's structure and ground state.", "The crystal lies 150 meV per atom above another structure of this formula, one from the Materials Project in space group R-3m too but with its atoms arranged differently."]}, "run_times": {"this_property": ["r²SCAN+rVV10 single point with electric field gradients (4 atoms, 392 k-points, 800 eV cutoff): 30 s on 4 vCPUs (Intel Xeon).", "r²SCAN+rVV10 single point (4 atoms, 392 k-points): 16 s on 4 vCPUs (Intel Xeon).", "Together these used 3.1 vCPU-minutes."]}}